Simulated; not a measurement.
{"formula": "Cs2Ag2TiTe4", "space_group": "C222", "property": "band gap", "method": {"name": "HSE06, without phonons or spin–orbit coupling, but for the values that name the coupling", "program": "dft", "known_error": "In our tests on nine compounds of Cu with an early transition metal, HSE06 was usually too wide, by 0.3 eV on average, and in two such oxides of Ag it was within 0.25."}, "notes": ["The change that spin–orbit coupling makes to the gap is from HSE06 made self-consistent with it.", "Coordinates of k are in the reciprocal axes of the conventional cell."], "values": {"band_gap_eV": 1.57, "gap_type": "indirect", "valence_top_at": "zone-boundary point k = (0, 0, 0.5)", "conduction_bottom_at": "zone-boundary point k = (0, 1, 0)", "least_direct_gap_eV": 1.97, "least_direct_gap_at": "zone-boundary point k = (0, 0, 0.5)", "band_gap_with_spin_orbit_eV": 1.56, "least_direct_gap_with_spin_orbit_eV": 1.96}, "structure": {"cell": {"a": 6.501, "b": 15.017, "c": 6.483}, "sites": [["Cs", "4k", 0.25, 0.25, 0.2655], ["Ag", "2a", 0, 0, 0], ["Ag", "2c", 0.5, 0, 0.5], ["Ti", "2b", 0, 0.5, 0], ["Te", "8l", 0.2324, 0.3955, 0.7692]], "relaxed_in": "r²SCAN+rVV10", "starting_structure": "a calculated one, made by putting other elements into a structure from the Materials Project or the Crystallography Open Database and relaxing it with the learned potential PET-OMat"}, "ground_state": {"method": "r²SCAN+rVV10", "program": "dft", "energy_above_hull_meV_per_atom": 0, "band_gap_eV": 1.16, "band_gap_with_spin_orbit_eV": 1.15, "magnetic_order": "none"}, "run_times": {"this_property": ["HSE06 single point with band energies, 2 runs (9 atoms): 19 s (3×3×3 k-mesh, bands at 2 k-points) and 65 s (48 k-points, bands at 6 k-points) on 16 vCPUs (Intel Xeon).", "HSE06+SOC single point with band energies (9 atoms, 3×3×3 k-mesh, bands at 2 k-points): 2.1 min on 32 vCPUs (Intel Xeon).", "Together these used 91 vCPU-minutes."]}}